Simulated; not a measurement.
{"series": "Core levels of the products of the adsorption of chlorinating gases on fluorinated wurtzite ZnO(10-10), with 11.9 F per nm²", "what_changes": "the gas", "about": "These values are gathered from the members' own records, and the series may have further members that aren't given here. A pair of members is compared in the methods that have both. The methods disagree on it if two put it in opposite orders, each by more than any stated margin, and it's otherwise too close to tell if one is within that margin. Signs are counted likewise. A percentage is null where the mean size is within the margin. Agreement between methods doesn't show that they're right.", "quantities": [{"quantity": "Cl 2p3/2 binding energy from the clean face's vacuum level, in eV", "methods_and_checks": ["Plane-wave PAW DFT in VASP 6.6.1, as the difference of total energies with and without a core hole, corrected on a surface for the hole's periodic images. Each functional takes the same structure, which r²SCAN+rVV10 in our DFT code relaxed, mostly from a learned potential's proposal. Each element's binding energies are tied to one measured line, so the functionals' agreement on their size shows little, and it's their changes between members that test them. The runs have a frozen core, and on our test molecules r²SCAN's 2p shifts of Al, Si, P and S were on average 6 to 7% larger than all-electron PySCF's, by up to 0.6 eV, and some metals' were off by as large a share or more. A small shift whose initial- and final-state parts nearly cancel can be off by a larger one. A member with unlike atoms of an element gives the sort that its note names. Unless the quantity names an element, that atom can be of another element from one member to the next, as the one that binds comes first. Outside metals each face has its own zero, its vacuum level, so a change of binding energy between faces includes that of their potentials, and spectra wouldn't show it as it stands. Members can differ in their site and coverage, and their own records have the known errors."], "members": [{"member": "HCl", "note": "2p3/2 of Cl, bonded to 2 Zn of the surface; its sort is unchecked against measurements", "r²SCAN": 205.72, "HSE06": 205.84, "PBEsol": 205.64}, {"member": "BCl3", "note": "2p3/2 of Cl, bonded to 2 Zn of the surface; its sort is unchecked against measurements", "r²SCAN": 205.74, "HSE06": 205.85, "PBEsol": 205.64}], "agreement": {"margin": 0.1, "all methods": {"on_each_member's_sign": {"agree": 2, "disagree": 0}, "on_each_pair's_order": {"agree": 0, "disagree": 0, "too_close_to_tell": 1}}, "HSE06 against r²SCAN": {"on_each_member's_sign": {"agree": 2, "disagree": 0}, "on_each_pair's_order": {"agree": 0, "disagree": 0, "too_close_to_tell": 1}, "mean_difference": 0.115, "mean_absolute_difference_as_percent_of_the_mean_size": 0.1, "mean_absolute_difference_in_changes_between_members_as_percent_of_their_mean_size": null}, "PBEsol against r²SCAN": {"on_each_member's_sign": {"agree": 2, "disagree": 0}, "on_each_pair's_order": {"agree": 0, "disagree": 0, "too_close_to_tell": 1}, "mean_difference": -0.09, "mean_absolute_difference_as_percent_of_the_mean_size": 0.0, "mean_absolute_difference_in_changes_between_members_as_percent_of_their_mean_size": null}}}, {"quantity": "shift of the named atom's line from the free molecule's, in eV", "methods_and_checks": ["Plane-wave PAW DFT in VASP 6.6.1, as the difference of total energies with and without a core hole, corrected on a surface for the hole's periodic images. Each functional takes the same structure, which r²SCAN+rVV10 in our DFT code relaxed, mostly from a learned potential's proposal. Each element's binding energies are tied to one measured line, so the functionals' agreement on their size shows little, and it's their changes between members that test them. The runs have a frozen core, and on our test molecules r²SCAN's 2p shifts of Al, Si, P and S were on average 6 to 7% larger than all-electron PySCF's, by up to 0.6 eV, and some metals' were off by as large a share or more. A small shift whose initial- and final-state parts nearly cancel can be off by a larger one. A member with unlike atoms of an element gives the sort that its note names. Unless the quantity names an element, that atom can be of another element from one member to the next, as the one that binds comes first. Outside metals each face has its own zero, its vacuum level, so a change of binding energy between faces includes that of their potentials, and spectra wouldn't show it as it stands. Members can differ in their site and coverage, and their own records have the known errors."], "members": [{"member": "HCl", "note": "2p3/2 of Cl, bonded to 2 Zn of the surface; counted from free HCl's Cl bonded to H; its sort is unchecked against measurements", "r²SCAN": -1.67, "HSE06": -1.55, "PBEsol": -1.75}, {"member": "BCl3", "note": "1s of B in BCl2, bonded to 2 Cl, and to O of the surface; counted from free BCl3's B bonded to 3 Cl; its sort is unchecked against measurements", "r²SCAN": -0.46, "HSE06": -0.34, "PBEsol": -0.65}], "agreement": {"margin": 0.1, "all methods": {"on_each_member's_sign": {"agree": 2, "disagree": 0}, "on_each_pair's_order": {"agree": 1, "disagree": 0}}, "HSE06 against r²SCAN": {"on_each_member's_sign": {"agree": 2, "disagree": 0}, "on_each_pair's_order": {"agree": 1, "disagree": 0}, "mean_difference": 0.12, "mean_absolute_difference_as_percent_of_the_mean_size": 11.3, "mean_absolute_difference_in_changes_between_members_as_percent_of_their_mean_size": 0.0}, "PBEsol against r²SCAN": {"on_each_member's_sign": {"agree": 2, "disagree": 0}, "on_each_pair's_order": {"agree": 1, "disagree": 0}, "mean_difference": -0.135, "mean_absolute_difference_as_percent_of_the_mean_size": 12.7, "mean_absolute_difference_in_changes_between_members_as_percent_of_their_mean_size": 9.1}}}, {"quantity": "shift from the substrate's own line, of a surface atom that the species has changed, in eV", "methods_and_checks": ["Plane-wave PAW DFT in VASP 6.6.1, as the difference of total energies with and without a core hole, corrected on a surface for the hole's periodic images. Each functional takes the same structure, which r²SCAN+rVV10 in our DFT code relaxed, mostly from a learned potential's proposal. Each element's binding energies are tied to one measured line, so the functionals' agreement on their size shows little, and it's their changes between members that test them. The runs have a frozen core, and on our test molecules r²SCAN's 2p shifts of Al, Si, P and S were on average 6 to 7% larger than all-electron PySCF's, by up to 0.6 eV, and some metals' were off by as large a share or more. A small shift whose initial- and final-state parts nearly cancel can be off by a larger one. A member with unlike atoms of an element gives the sort that its note names. Unless the quantity names an element, that atom can be of another element from one member to the next, as the one that binds comes first. Outside metals each face has its own zero, its vacuum level, so a change of binding energy between faces includes that of their potentials, and spectra wouldn't show it as it stands. Members can differ in their site and coverage, and their own records have the known errors."], "members": [{"member": "HCl", "note": "2p3/2 of surface Zn bonded to 2 F and O, and to Cl of the species; its sort is unchecked against measurements", "r²SCAN": 0.96, "HSE06": 0.97, "PBEsol": 0.89}, {"member": "BCl3", "note": "1s of surface O bonded to 2 Zn, and to B of the species; its sort is unchecked against measurements", "r²SCAN": 1.62, "HSE06": 1.66, "PBEsol": 1.49}], "agreement": {"margin": 0.1, "all methods": {"on_each_member's_sign": {"agree": 2, "disagree": 0}, "on_each_pair's_order": {"agree": 1, "disagree": 0}}, "HSE06 against r²SCAN": {"on_each_member's_sign": {"agree": 2, "disagree": 0}, "on_each_pair's_order": {"agree": 1, "disagree": 0}, "mean_difference": 0.025, "mean_absolute_difference_as_percent_of_the_mean_size": 1.9, "mean_absolute_difference_in_changes_between_members_as_percent_of_their_mean_size": 4.5}, "PBEsol against r²SCAN": {"on_each_member's_sign": {"agree": 2, "disagree": 0}, "on_each_pair's_order": {"agree": 1, "disagree": 0}, "mean_difference": -0.1, "mean_absolute_difference_as_percent_of_the_mean_size": 7.8, "mean_absolute_difference_in_changes_between_members_as_percent_of_their_mean_size": 9.1}}}]}